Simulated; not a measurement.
{"formula": "Ba2CuSn3", "space_group": "Fmmm", "property": "plasma frequency and Fermi velocity", "method": {"name": "r²SCAN", "program": "The DFT code and BoltzTraP2 26.3.1", "known_error": "In our tests on 28 metals, its plasma frequencies missed the measured ones by 13% in the median and were mostly too high, most of all in the magnets Fe and FeSn, at 1.7 and 2.6 times the measured."}, "notes": ["BoltzTraP2 interpolated the bands from 251 irreducible k-points. The sums over the Fermi surface are at 300 K, without spin–orbit coupling. The plasma frequency is Drude's, unscreened. All electrons are taken to have one mean free path λ, which isn't calculated. Correlations that make electrons heavier are left out."], "caution": "Some of these results are doubtful; see the notes after them.", "values": {"plasma_frequency_eV": 1.26, "rms_fermi_velocity_1e5_m_per_s": 3.26, "resistivity_times_mean_free_path_1e-16_ohm_m2": 105, "lowest_plasma_frequency_eV": 0.99, "highest_plasma_frequency_eV": 1.46, "resistivity_times_mean_free_path_along_best_axis_1e-16_ohm_m2": 79.9, "resistivity_times_mean_free_path_along_worst_axis_1e-16_ohm_m2": 195}, "structure": {"cell": {"a": 9.389, "b": 10.295, "c": 16.288}, "sites": [["Ba", "8f", 0.25, 0.25, 0.25], ["Ba", "8h", 0, 0.2395, 0], ["Cu", "8i", 0, 0, 0.3321], ["Sn", "8i", 0, 0, 0.1746], ["Sn", "16n", 0.2336, 0, 0.4126]], "relaxed_in": "r²SCAN", "starting_structure": "a calculated one from the Alexandria database"}, "ground_state": {"method": "r²SCAN", "program": "dft", "energy_above_hull_meV_per_atom": 4, "magnetic_order": "none"}, "notes_on_the_results": {"notes": ["The plasma frequency is 1.46 eV along a, 1.28 along c and 0.99 along b, with a root mean square of 1.26. On their own k-mesh, these sums have 0.19 states per eV and atom at the Fermi level.", "The resistivity times λ is 79.9 × 10⁻¹⁶ Ω m² along a, 91.1 along c and 195 along b, with a harmonic mean of 105.", "In this method it has few carriers, whose number rests on a slight overlap of the bands, so these figures are only rough."]}, "run_times": {"this_property": ["r²SCAN single point with band energies, 5 runs (12 atoms, 128 k-points): from 11 s (bands at 42 k-points) to 38 s (bands at 320 k-points) on 16 vCPUs, summing to 2.2 min.", "BoltzTraP2, band interpolation and Boltzmann transport, 3 runs (12 atoms): from 3 s (6 bands, 42 irreducible k-points) to 4 s (7 bands, 251 irreducible k-points) on 4 vCPUs (AMD EPYC), summing to 10 s.", "Together these used 36 vCPU-minutes."]}}